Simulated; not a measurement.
{"formula": "Rh2CuAl3", "space_group": "P4/mmm", "property": "relaxed structure and formation energy", "method": {"name": "r²SCAN", "program": "dft", "known_error": "On alloys and other crystals with few anions or none in our tests, it missed measured formation enthalpies by 0.05 eV per atom and volumes by 1.5% on average. Its competing phases and elements may have used any of our builds. Put on one zero, their energies agreed within 0.13 meV per atom in nine of ten, but about one magnetic run in fifty ended in another state."}, "notes": ["A learned potential took the relaxation's first steps, and DFT finished it. No distortion of lower symmetry was looked for, except any that an order of spins or orbitals brings, so the crystal may be unstable against one.", "The hull is built from a list of measured and predicted phases of these elements, in the same method. Most of those were relaxed by a learned potential and then loosely by DFT, which in a few left the potential's cell as it was.", "In our tests the cohesive energies of 22 transition metals missed by 0.4 eV per atom on average, and a compound carries its elements' errors in proportion.", "The states at the Fermi level are averaged over about 0.1 eV.", "A label such as Al1 counts that element's sites, in the structure's order.", "The formation energy is relative to fcc Rh, fcc Cu and fcc Al.", "Our list of phases has no other structure of this formula, so none was compared."], "structure": {"cell": {"a": 2.958, "c": 8.994}, "sites": [["Rh", "2g", 0, 0, 0.3311], ["Cu", "1a", 0, 0, 0], ["Al", "1d", 0.5, 0.5, 0.5], ["Al", "2h", 0.5, 0.5, 0.1651]], "relaxed_in": "r²SCAN", "before_relaxation": {"source": "a calculated one from the Alexandria database", "space_group": "P4/mmm", "cell": {"a": 2.982, "c": 9.115}, "sites": [["Rh", "2g", 0, 0, 0.3311], ["Cu", "1a", 0, 0, 0], ["Al", "1d", 0.5, 0.5, 0.5], ["Al", "2h", 0.5, 0.5, 0.1651]]}}, "values": {"formation_energy_eV_per_atom": -0.859, "energy_above_hull_meV_per_atom": 32, "cohesive_energy_eV_per_atom": 5.12, "band_gap_eV": 0.0, "states_at_fermi_level_per_eV_per_atom": 0.22, "unenhanced_sommerfeld_coefficient_mJ_per_K2_per_mol_of_atoms": 0.51, "density_g_per_cm3": 7.39, "volume_Å3_per_atom": 13.12, "magnetic_order": "none", "dimensions_of_bonding": 3, "is_polar": false, "nearest_neighbours_Å": {"Cu–Al": 2.57, "Rh–Al": 2.57}, "neighbours": {"Rh": "8 Al (4 at 2.57 and 4 at 2.59 Å), 5 Rh (4 at 2.96 and 1 at 3.04 Å) and 1 Cu at 2.98 Å", "Cu": "8 Al at 2.57 Å, 4 Cu at 2.96 Å and 2 Rh at 2.98 Å", "Al1": "8 Rh at 2.59 Å and 6 Al (4 at 2.96 and 2 at 3.01 Å)", "Al2": "4 Cu at 2.57 Å, 4 Rh at 2.57 Å and 6 Al (4 at 2.96, 1 at 2.97 and 1 at 3.01 Å)"}, "lowest_mixture_of_other_formulas": [{"formula": "RhCuAl2", "space_group": "Cmme", "share_of_atoms": 0.667, "formation_energy_eV_per_atom": -0.754, "structure_is_by_analogy": true}, {"formula": "RhAl", "space_group": "Pm-3m", "share_of_atoms": 0.333, "formation_energy_eV_per_atom": -1.167, "structure_is_from": "the Materials Project"}], "energy_above_that_mixture_meV_per_atom": 32}, "notes_on_the_results": {"notes": ["No lower state came from starting with parallel spins.", "Its electrons could fill whole bands, but these overlap the next by at least 1.26 eV."]}, "run_times": {"relaxation_and_ground_state": ["The learned potential PET-MAD, first guess at the structure, which DFT may not use (6 atoms): 9 s on 4 vCPUs (Intel Xeon).", "r²SCAN single point, 5 runs (6 atoms): from 6 s (392 k-points, light settings) to 11 s (1,152 k-points) on 4 vCPUs (AMD EPYC), summing to 42 s.", "r²SCAN relaxation (6 atoms, 486 k-points, 5 steps): 11 s on 4 vCPUs (AMD EPYC).", "r²SCAN relaxation (6 atoms, 1,152 k-points, 4 steps): 10 s on 16 vCPUs (AMD EPYC).", "r²SCAN single point with band energies (6 atoms, 588 k-points, bands at 247 k-points): 12 s on 4 vCPUs (AMD EPYC).", "Together these used 7.6 vCPU-minutes."]}}